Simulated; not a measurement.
{"formula": "La2ZnVO6", "space_group": "P2_1/c", "property": "magnetic ground state among collinear orders", "method": {"name": "r²SCAN+U (U = 1 eV on V)", "program": "dft", "known_error": "On oxides and halides with a U in our tests, it told rightly whether a magnet has a net moment or is an antiferromagnet in 158 of 184, missed measured ordered moments by 0.3 μB on average, and gave an order to 10 of 11 that really have none. Its competing phases and elements may have used any of our builds. Put on one zero, their energies agreed within 0.13 meV per atom in nine of ten, but about one magnetic run in fifty ended in another state."}, "notes": ["The moments are spins alone, and a site's is that within a sphere whose radius is about 0.4 of its atom's shortest bond.", "A U can give moments to a compound with one d electron that really has none, as it does the metal SrVO₃, and VO₂, whose ions really pair."], "caution": "Some of these results are doubtful; see the notes after them.", "values": {"magnetic_order": "antiferromagnetic", "kind_of_order_is_decided_in_this_method": true, "net_moment_μB_per_formula_unit": 0.0, "site_moments_μB": {"V": [0.77, -0.77]}, "list_of_orders": [{"order": "the ground state's order (spins opposed in half of the V–V pairs at 5.54 Å, all at 5.57 Å and all at 5.64 Å)", "energy_meV_per_magnetic_atom": -0.6}, {"order": "spins opposed in half of the V–V pairs at 5.54 Å, none at 5.57 Å and all at 5.64 Å", "energy_meV_per_magnetic_atom": -0.5}, {"order": "spins opposed in half of the V–V pairs at 5.54 Å, all at 5.57 Å and none at 5.64 Å", "energy_meV_per_magnetic_atom": -0.1}, {"order": "parallel spins", "energy_meV_per_magnetic_atom": 0}, {"order": "spins opposed in all of the V–V pairs at 5.54 Å, none at 5.57 Å and none at 5.64 Å", "energy_meV_per_magnetic_atom": 0.3}]}, "structure": {"cell": {"a": 5.573, "b": 5.636, "c": 9.528, "beta": 125.62}, "sites": [["La", "4e", 0.2385, 0.0376, 0.7495], ["Zn", "2a", 0, 0, 0], ["V", "2d", 0.5, 0, 0.5], ["O", "4e", 0.1792, 0.2063, 0.4587], ["O", "4e", 0.2502, 0.7199, 0.4561], ["O", "4e", 0.342, 0.015, 0.2651]], "relaxed_in": "r²SCAN+U (U = 1 eV on V)", "starting_structure": "a calculated one from the Alexandria database"}, "ground_state": {"method": "r²SCAN+U", "program": "dft", "energy_above_hull_meV_per_atom": 1}, "notes_on_the_results": {"notes": ["By their coarse meshes of k-points, the list's energies can be several meV off.", "The lowest orders that were compared lie within 1 meV per magnetic atom of each other, so in this method the crystal would order only below about 10 K, if at all, unless other pairs of spins couple more strongly.", "Spins are opposed in half of the V–V pairs at 5.54 Å and in all at 5.57 Å. The spins form alternating (1 1 −1) layers, 4.0 Å apart.", "This is the lowest state found from nine collinear starts. The list's distances and energies, per V, are from rougher runs with fewer k-points, on the structure relaxed from parallel spins. With the full k-points, and relaxed only where that promised a gain, this state lies 0.6 meV per V below parallel spins. Relaxing this order promised next to no gain, so its structure is the one to which the parallel start relaxed. The list leaves out further states, from +0.2 up.", "The electrons with a U may settle in several states, and this is the lowest that a search found in this cell."]}}